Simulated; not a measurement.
{"material": "amorphous As₃₉Si₂₉Te₃₂", "family": "infrared chalcogenide glasses", "design": {"base": "Te", "second": "Si", "second_percent": 29, "third": "As", "third_percent": 39, "fourth": null, "fourth_percent": 0}, "nominal_atomic_percent": {"As": 39.0, "Si": 29.0, "Te": 32.0}, "method": "One cell of this glass, which learned potentials quenched from the melt and DFT then relaxed. One cell's values scatter about the glass's. The melts were cooled under a load, which was chosen to bring six trial glasses near their measured densities. So fast a quench leaves more disorder than a real glass has, and the composition may really crystallise or unmix. VASP then calculated the cells in r²SCAN+rVV10 at one k-point, without spin. A cell counts as relaxed if no force is over 0.15 eV/Å. A learned potential proposes how the ions follow a strain or a field, and directions in which it slides are pinned. That can leave one cell's modulus a fifth too high. The moduli are Voigt's averages, an upper bound. Neighbours are counted within 0.4 Å of the sum of their covalent radii but not across four-membered rings, and their means are over the atoms. The mean bond length averages each kind of bond's median. The formation energy is from the elements' crystals and molecules, whose runs had their own cutoff and k-meshes, with no correction. The electrons' responses are plain r²SCAN's. The spectrum is of independent electrons on a finer mesh, with the empty bands raised by HSE06's shift. Tauc's line is fitted where α is 100,000 to 400,000 per cm. The index is at 1550 nm, from that spectrum alone. The index leaves out the defects' absorption, below the Tauc gap or under 0.25 eV in r²SCAN. A nearly gapless cell's index can be a fifth from the others'.", "check_against_measurements": {"summary": "Against measurements on chalcogenide films and glasses, this method's mean error, and its root-mean-square error in a change, were: density 3% low and 4% (32 cases, and 1 with no value); Young's modulus 14% low and 20% (32 cases); index 7% high and 11% (18 cases); dielectric constant κ 4% high and 24% (8 cases, and 2 with no value); Tauc gap 22% low and 29% (27 cases). Over amorphous materials of all sorts, they were 1% high and 2% for 50 bond lengths, and 1% high and 13% for 53 coordination numbers. Between like materials the Tauc gap did no better than predicting no change. There were too few cases to judge dielectric constant κ. No formation energy or thermal conductivity was compared.", "properties": {"density": {"bar": "met", "least_change_taken_as_resolved": "10%"}, "Young's modulus": {"bar": "missed, with an error in a change of 20%, against a bar of 13% and 44% for predicting no change", "least_change_taken_as_resolved": "22%"}, "refractive index": {"bar": "missed, with an error in a change of 11%, against a bar of 3.5% and 22% for predicting no change", "least_change_taken_as_resolved": "13%"}, "mean bond length": {"bar": "missed, with an error in a change of 2.7% among films, against a bar of 2% and 22% for predicting no change", "least_change_taken_as_resolved": "4%"}, "mean coordination number": {"bar": "missed, with an error in a change of 13% (15% among films), against a bar of 10% and 69% for predicting no change", "least_change_taken_as_resolved": "17%"}}, "failed": {"Tauc gap, between like materials": "an error in a change of 29%, against a bar of 9% and 24% for predicting no change"}}, "atoms_in_the_cell": {"As": 40, "Si": 30, "Te": 33}, "density_g_per_cm3": 4.463, "youngs_modulus_gpa": 27.28, "mean_coordination": 2.99, "mean_bond_length_angstrom": 2.492, "formation_energy_ev_per_atom": 0.041, "bulk_modulus_gpa": 19.643, "shear_modulus_gpa": 10.753, "failures": [], "structure_from_the_learned_potential": {"cubic_cell_side_angstrom": 14.321, "positions_angstrom": {"As": [[1.062, 9.125, 2.482], [2.977, 2.889, 9.575], [8.97, 12.791, 5.427], [8.931, 5.979, 7.409], [0.238, 11.845, 5.188], [5.386, 14.141, 9.718], [2.487, 4.476, 12.785], [12.849, 9.382, 7.862], [7.58, 1.496, 6.647], [14.029, 5.099, 10.876], [11.348, 13.165, 3.505], [7.93, 10.499, 10.963], [12.869, 6.912, 7.461], [7.2, 12.535, 1.202], [13.346, 1.323, 5.932], [4.945, 6.74, 0.829], [5.092, 13.111, 4.916], [6.874, 3.519, 13.81], [10.227, 6.497, 10.393], [4.966, 11.761, 8.995], [0.93, 1.519, 9.25], [11.471, 8.527, 11.124], [1.264, 1.954, 6.861], [10.295, 5.035, 12.365], [3.618, 2.377, 11.946], [10.634, 9.008, 13.384], [0.739, 11.762, 10.711], [5.025, 2.837, 1.004], [11.545, 12.205, 11.348], [7.803, 11.967, 7.434], [10.713, 8.377, 4.657], [3.939, 1.069, 8.172], [4.575, 10.497, 11.099], [8.607, 8.401, 7.803], [4.675, 6.062, 3.21], [6.8, 7.678, 4.486], [0.088, 1.663, 3.742], [3.334, 8.159, 5.71], [8.067, 10.891, 4.135], [11.664, 3.443, 8.536]], "Si": [[10.1, 11.139, 8.046], [4.014, 12.152, 12.679], [14.263, 11.197, 2.905], [12.915, 2.569, 13.695], [5.356, 2.413, 6.746], [12.914, 3.547, 6.537], [7.168, 5.698, 5.794], [10.626, 6.729, 13.996], [10.237, 10.441, 10.319], [8.228, 12.659, 11.875], [8.574, 8.908, 5.41], [5.523, 8.909, 6.062], [13.497, 2.925, 9.999], [12.235, 12.116, 5.492], [7.224, 14.279, 4.82], [8.299, 9.249, 12.972], [0.167, 9.684, 6.172], [5.459, 3.795, 3.156], [11.242, 10.107, 6.248], [3.678, 4.75, 0.551], [10.886, 6.553, 6.158], [2.205, 9.545, 7.27], [13.058, 0.198, 2.441], [5.594, 3.747, 11.759], [2.281, 9.927, 11.016], [12.196, 5.638, 9.394], [7.041, 5.846, 0.052], [12.635, 4.753, 12.802], [6.273, 11.14, 5.629], [7.335, 14.155, 8.392]], "Te": [[4.282, 5.915, 11.481], [1.955, 8.094, 9.322], [7.784, 3.886, 4.135], [11.366, 4.476, 4.753], [9.106, 0.007, 10.198], [5.244, 4.921, 7.279], [13.106, 6.524, 0.245], [2.239, 5.317, 2.566], [3.317, 10.78, 0.398], [11.323, 1.461, 1.029], [2.679, 11.986, 7.723], [6.16, 13.619, 13.171], [12.584, 1.215, 11.642], [1.958, 8.723, 13.181], [11.737, 13.126, 7.787], [13.615, 3.884, 2.534], [10.089, 12.718, 13.521], [13.477, 10.902, 12.589], [0.871, 4.578, 6.641], [3.319, 9.834, 3.726], [7.212, 3.177, 10.038], [4.091, 2.183, 4.538], [4.787, 12.996, 2.244], [0.652, 13.135, 1.445], [0.827, 2.497, 0.518], [7.405, 7.036, 12.14], [6.072, 8.305, 8.441], [2.214, 13.698, 11.842], [7.937, 0.801, 2.613], [14.261, 7.832, 4.435], [9.08, 6.198, 1.573], [6.976, 9.807, 0.652], [11.83, 10.921, 2.276]]}}, "structure_relaxed_by_dft": {"cubic_cell_side_angstrom": 14.415, "positions_angstrom": {"As": [[1.126, 9.197, 2.534], [3.041, 2.911, 9.661], [9.036, 12.854, 5.434], [8.976, 6.023, 7.454], [0.201, 11.94, 5.235], [5.41, 14.243, 9.783], [2.503, 4.412, 12.85], [12.959, 9.447, 7.929], [7.664, 1.499, 6.712], [14.11, 5.129, 10.999], [11.413, 13.254, 3.51], [7.942, 10.562, 10.985], [12.969, 6.971, 7.555], [7.272, 12.545, 1.198], [13.472, 1.354, 6.032], [4.921, 6.755, 0.758], [5.171, 13.237, 4.97], [6.97, 3.572, 13.92], [10.263, 6.532, 10.454], [4.997, 11.821, 9.04], [0.98, 1.547, 9.299], [11.502, 8.612, 11.144], [1.325, 1.977, 6.88], [10.338, 5.09, 12.443], [3.71, 2.353, 12.035], [10.667, 9.095, 13.42], [0.723, 11.852, 10.734], [5.108, 2.849, 0.999], [11.586, 12.32, 11.432], [7.853, 12.077, 7.473], [10.798, 8.436, 4.759], [3.995, 1.095, 8.204], [4.58, 10.52, 11.135], [8.648, 8.435, 7.866], [4.704, 6.106, 3.167], [6.837, 7.741, 4.523], [0.057, 1.762, 3.79], [3.386, 8.213, 5.763], [8.129, 10.933, 4.175], [11.767, 3.493, 8.654]], "Si": [[10.144, 11.229, 8.09], [4.017, 12.183, 12.702], [14.359, 11.261, 2.941], [13.029, 2.591, 13.79], [5.443, 2.432, 6.769], [13.003, 3.577, 6.641], [7.225, 5.738, 5.792], [10.638, 6.822, 14.051], [10.251, 10.541, 10.375], [8.219, 12.719, 11.926], [8.627, 8.943, 5.466], [5.568, 8.974, 6.114], [13.642, 2.964, 10.064], [12.283, 12.198, 5.51], [7.307, 14.398, 4.846], [8.333, 9.344, 13.019], [0.181, 9.771, 6.211], [5.521, 3.836, 3.143], [11.337, 10.174, 6.314], [3.703, 4.723, 0.515], [10.971, 6.624, 6.28], [2.237, 9.594, 7.309], [13.16, 0.215, 2.484], [5.679, 3.745, 11.858], [2.26, 10.026, 11.036], [12.283, 5.704, 9.499], [7.04, 5.921, 0.011], [12.671, 4.774, 12.896], [6.334, 11.203, 5.681], [7.377, 14.267, 8.451]], "Te": [[4.302, 5.919, 11.593], [1.965, 8.143, 9.373], [7.859, 3.921, 4.128], [11.41, 4.503, 4.893], [9.157, 14.374, 10.277], [5.353, 4.937, 7.332], [13.108, 6.561, 0.258], [2.291, 5.272, 2.575], [3.298, 10.788, 0.299], [11.449, 1.372, 0.959], [2.705, 12.043, 7.778], [6.165, 13.665, 13.309], [12.838, 1.21, 11.723], [1.927, 8.8, 13.197], [11.773, 13.224, 7.811], [13.56, 3.959, 2.643], [10.09, 12.785, 13.569], [13.554, 10.939, 12.605], [0.886, 4.604, 6.674], [3.338, 9.971, 3.84], [7.296, 3.103, 10.166], [4.145, 2.215, 4.585], [4.892, 12.925, 2.37], [0.663, 13.24, 1.505], [0.792, 2.601, 0.63], [7.424, 7.134, 12.205], [6.104, 8.354, 8.49], [2.235, 13.753, 11.871], [7.993, 0.811, 2.634], [14.398, 7.894, 4.474], [9.058, 6.386, 1.544], [6.969, 9.882, 0.609], [11.916, 11.003, 2.275]]}}, "run_times": ["melt and quench on a learned NEP in LAMMPS, and an anneal on PET-MAD-S 1.6, 6 runs (97 to 103 atoms): 677 to 1,319 s each on 4 vCPUs (AMD EPYC, Intel Xeon).", "r²SCAN+rVV10 relaxation in VASP, 6 runs (97 to 103 atoms): 305 to 1,207 s each on 16 vCPUs (AMD EPYC, Intel Xeon).", "r²SCAN response to a field in VASP, 4 runs (97 to 103 atoms): 1,590 to 3,509 s each on 16 vCPUs (AMD EPYC, Intel Xeon).", "r²SCAN+rVV10 force constants in VASP, 4 runs (97 to 103 atoms): 639 to 977 s each on 16 vCPUs (AMD EPYC).", "r²SCAN+rVV10 elastic constants in VASP, 6 runs (97 to 103 atoms): 695 to 2,037 s each on 16 vCPUs (AMD EPYC).", "HSE06 levels in VASP, 4 runs (97 to 103 atoms): 140 to 299 s each on 16 vCPUs (AMD EPYC).", "r²SCAN optical spectrum in VASP, 4 runs (97 to 103 atoms): 377 to 883 s each on 16 vCPUs (AMD EPYC, Intel Xeon)."]}